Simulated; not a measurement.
{"formula": "Nb5MoRu2", "space_group": "I4/mmm", "property": "Bader charges", "method": {"name": "r²SCAN, with Bader's analysis of the density", "program": "our DFT code", "known_error": "In our tests on over 100 crystals, our DFT code's and VASP's mean charges of an element differed by 0.01 e in the median, and by about 0.3 e at most, in perchlorates, where our DFT code's match a calculation with all the electrons."}, "notes": ["Sites are numbered by element in the order of the structure's list, and are given only where an element's atoms differ by 0.05 e or more.", "A Bader charge is not an oxidation state: in a salt it's usually smaller, and in an alloy it also counts how the atoms share the space.", "Our own script averages the atoms' charges, and gives any maximum of the density on a bond between two like atoms of a non-metal or metalloid to those atoms.", "Electrons between the atoms, as in an electride, count as an atom's unless the density has a maximum there."], "structure": {"cell": {"a": 6.415, "c": 6.39}, "sites": [["Nb", "2a", 0, 0, 0], ["Nb", "8f", 0.25, 0.25, 0.25], ["Mo", "2b", 0, 0, 0.5], ["Ru", "4c", 0, 0.5, 0]], "relaxed_in": "r²SCAN", "starting_structure": "a calculated one from the Alexandria database"}, "values": {"mean_charges_e": {"Nb": 0.66, "Mo": -0.53, "Ru": -1.37}, "charges_of_unlike_sites_e": {"Nb1": 0.2, "Nb2": 0.77}, "mean_basin_volumes_Å3": {"Nb": 14.8, "Mo": 17.9, "Ru": 19.8}}, "ground_state": {"method": "r²SCAN", "program": "our DFT code", "energy_above_hull_meV_per_atom": 3, "magnetic_order": "none"}, "run_times": {"this_property": ["Our DFT code, r²SCAN single point with Bader charges (8 atoms, 9×9×9 k-mesh): 24 s on 4 vCPUs (AMD EPYC)."]}}